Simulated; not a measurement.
{"formula": "Gd4MgRh", "space_group": "F-43m", "property": "electric field gradients and quadrupole couplings", "method": {"name": "r²SCAN", "program": "dft", "known_error": "In our tests on 74 crystals, none a known magnet or with a U, 83 quadrupole couplings lay typically 10% from the measured ones, but small ones can be far off, and in four salts with nearly degenerate d orbitals Fe's Mössbauer splittings were mostly 1.6 to 3 times too large."}, "notes": ["The gradients are for atoms at rest. Vzz is the tensor's principal value of largest size. A coupling is the size of eQVzz/h, for the isotope's tabulated quadrupole moment Q (Stone, IAEA, INDC(NDS)-0833, 2021). A site's number counts its element's sites in the structure's order.", "Spin–orbit coupling is left out, which can move the gradients at and beside Gd. In our tests it moved some heavy elements' by next to nothing, and Bi's in Bi₂Se₃ by over half.", "The gradient at Gd1, Gd2 and Gd3 is less sure than the known error says: in our tests on three metals, Gd's was 0.4 to 1.6 times the measured one.", "The remaining notes are on the crystal's structure and ground state.", "r²SCAN can choose the wrong magnetic order in a metal."], "caution": "Some of these results are doubtful; see the notes after them.", "values": {"sites": {"Gd1": {"Vzz_1e21_V_per_m2": 2.02, "asymmetry": 0.44, "isotope": "155Gd", "quadrupole_coupling_size_MHz": 62.1, "highest_NQR_line_MHz": 32.0}, "Gd2": {"Vzz_1e21_V_per_m2": -2.43, "asymmetry": 0.86, "isotope": "155Gd", "quadrupole_coupling_size_MHz": 74.6, "highest_NQR_line_MHz": 41.7}, "Gd3": {"Vzz_1e21_V_per_m2": -12.4, "asymmetry": 0.21, "isotope": "155Gd", "quadrupole_coupling_size_MHz": 380, "highest_NQR_line_MHz": 191}, "Mg": {"Vzz_1e21_V_per_m2": 0.4, "asymmetry": 0.09, "isotope": "25Mg", "quadrupole_coupling_size_MHz": 1.92, "highest_NQR_line_MHz": 0.575}, "Rh": {"Vzz_1e21_V_per_m2": 10.4, "asymmetry": 0.07}}}, "structure": {"cell": {"a": 13.855}, "sites": [["Gd", "16e", 0.0959, 0.0959, 0.0959], ["Gd", "24f", 0.3133, 0, 0], ["Gd", "24g", 0.5621, 0.25, 0.25], ["Mg", "16e", 0.329, 0.329, 0.329], ["Rh", "16e", 0.8914, 0.8914, 0.8914]], "relaxed_in": "r²SCAN", "starting_structure": "a calculated one from the Materials Project"}, "ground_state": {"method": "r²SCAN", "program": "dft", "energy_above_hull_meV_per_atom": 0, "magnetic_order": "ferrimagnetic", "kind_of_order_is_decided_in_this_method": false}, "notes_on_the_results": {"notes": ["Among the atoms of Mg, Vzz lies along 4 different directions.", "At Gd1, Gd2, Gd3 and Rh, a coarser mesh of k-points may change the gradient by up to a quarter, or by 0.04 × 10²¹ V/m² where it is small.", "The gradients are those of the magnetic state, whose order, uneven filling of the orbitals or slight distortion can give a site a gradient or an asymmetry that the structure's symmetry forbids. Where it makes a site's atoms differ, the largest is given. Vzz runs from −0.05 to +0.40 at Mg, from −0.78 to +2.02 at Gd1, from −2.43 to +1.98 at Gd2, from −12.4 to −9.2 at Gd3 and from +9.8 to +10.4 at Rh. An NQR line leaves out the hyperfine field of that order, which would split it.", "Where the asymmetry is near 1, Vzz's sign and axis say little.", "The remaining notes are on the crystal's structure and ground state.", "The magnetic order is undecided, since the lowest states are too close to rank with confidence.", "In its magnetic order, a distortion strains the crystal by up to 0.4% and shifts atoms by up to 0.05 Å, which is averaged out in the structure that is given."]}, "run_times": {"this_property": ["r²SCAN single point with electric field gradients, 2 runs (24 atoms, spin-polarised): 3.5 min (5×5×5 k-mesh) and 8.3 min (7×7×7 k-mesh) on 16 vCPUs (AMD EPYC)."]}}